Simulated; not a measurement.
{"formula": "Mg6RuZn12", "space_group": "R-3", "property": "orbital make-up of the electronic states", "method": {"name": "r²SCAN, with Löwdin's projections of the states", "program": "our DFT code", "known_error": "In our tests on 61 crystals, our DFT code and VASP agreed within 0.05 eV on a centre and 1 point on a share nine times in ten, but another choice of orbitals often changes a share by 10 to 60% of itself, and typically moves a centre by 0.1 eV, or by 0.3 for an early metal's d and 0.7 for a metal's p."}, "notes": ["Our DFT code projects the states on free atoms' orbitals, made orthogonal by Löwdin's method, and our own script averages over energy, so counts and shares are approximate.", "A shell's centre is the mean energy of the middle 80% of its filled states, over all its element's atoms, and its marks are the means around their 10% and 90% points. Its count includes its share of the bonds, so a formally empty shell has one too.", "In our tests against measurement (in arXiv:1505.05245 and arXiv:2007.11150), r²SCAN put the d states of Zn and Cd 1.6 to 3.2 eV too high.", "Energies are from the Fermi level, and states are counted down to −12 eV, or −17 for Zn 3d. A shell may have gaps between its marks, so its centre is a mean and needn't be a level. Weight in a distant band can pull a mark far out, and the centre too.", "Densities of states are of both spins, and are converged to about 5%, except beside narrow peaks and in dips. Those at the Fermi level are averaged over about 0.1 eV, so beside a steep edge they take in its tail."], "caution": "Some of these results are doubtful; see the notes after them.", "values": {"filled_shells": {"Ru 4d": {"electrons_per_atom": 8.2, "centre_eV": -2.07, "lower_mark_eV": -4.0, "upper_mark_eV": -0.8}, "Zn 3d": {"electrons_per_atom": 10.0, "centre_eV": -7.63, "lower_mark_eV": -8.1, "upper_mark_eV": -7.2}}, "states_at_the_fermi_level_per_eV_per_atom": 0.29, "mean_states_per_eV_per_atom_in_ranges_from_the_fermi_level": {"−1.5 to 0 eV": 0.38, "−0.3 to 0 eV": 0.31, "0 to 0.3 eV": 0.32, "0 to 1.5 eV": 0.26}, "shares_at_the_fermi_level_percent": {"Ru 4d": 12, "Zn 3d": 1, "the rest": 87}, "states_at_the_fermi_level_per_eV_per_atom_of_its_element": {"Ru 4d": 0.63, "Zn 3d": 0.005}}, "structure": {"cell": {"a": 9.911, "c": 11.031}, "sites": [["Mg", "18f", 0.0282, 0.4296, 0.7134], ["Ru", "3a", 0, 0, 0], ["Zn", "18f", 0.0458, 0.1744, 0.8125], ["Zn", "18f", 0.053, 0.8696, 0.4037]], "relaxed_in": "r²SCAN", "starting_structure": "a calculated one from the Alexandria database"}, "ground_state": {"method": "r²SCAN", "program": "our DFT code", "energy_above_hull_meV_per_atom": 95, "magnetic_order": "none"}, "notes_on_the_results": {"notes": ["Within 1.5 eV of the Fermi level the density of states, per eV and atom and averaged over about 0.1 eV, is highest (0.57) at the lower end of that range. Within 1.5 eV of the Fermi level it is lowest (0.21) at +1.30 eV.", "The rest of the states lies in shells that aren't named, such as most elements' outer s, or in no orbital, as between the atoms. At the Fermi level it is so large that the named shells are a poor description. Most metals' empty p shells aren't projected on, so their neighbours' counts and shares take in part of that weight."]}, "run_times": {"this_property": ["Our DFT code, r²SCAN single point with density of states (19 atoms, 6×6×6 k-mesh, 10×10×10 k-mesh for the density of states): 69 s on 16 vCPUs (Intel Xeon)."]}}